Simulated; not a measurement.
{"formula": "RbPSe6", "space_group": "Pca2_1", "property": "relaxed structure and ground state", "method": {"name": "PBE0", "program": "dft", "in_general": "The crystal is relaxed with density functional theory in a plane-wave PAW code, using PBE0, a hybrid functional with a quarter of exact exchange, with spin. DFT starts from a learned potential's guess (PET-MAD or PET-OMat) where that lies near the starting structure, and from the starting structure too where the guess goes far. A few collinear magnetic orders are tried wherever a moment survives, and the relaxation keeps the starting symmetry unless such an order lowers it. All this is at 0 K, for perfectly ordered crystals, without zero-point energy, spin–orbit coupling, a Hubbard U or long-range dispersion forces. Here r²SCAN relaxes each crystal first and searches its magnetic orders. PBE0 then relaxes it again on a coarser k-mesh, and its energy is corrected to the usual mesh by the change that r²SCAN shows between the two. In HSE06, where we tested it, that leaves an error of about 2 meV per atom in an insulator, and up to 20 in a metal. Where both functionals give a crystal no moments and a gap of over 0.15 eV, and r²SCAN shows that the coarser mesh displaces its structure, that is corrected in the same way.", "caveats": ["Here k is in the reciprocal axes of the conventional cell. PBE0 is meant for wide gaps. In our tests, those that it put under 5 eV were 0.5 eV too wide on average, though ZnO's and AgCl's were a little too narrow."]}, "values": {"volume_Å3_per_atom": 31.74, "density_g_per_cm3": 3.86, "formation_energy_eV_per_atom": -0.399, "band_gap_eV": 3.49, "least_direct_gap_eV": 3.52, "magnetic_order": "none"}, "structure": {"cell": {"a": 12.184, "b": 7.082, "c": 11.771}, "sites": [["Rb", "4a", 0.1269, 0.1866, 0], ["P", "4a", 0.1676, 0.7946, 0.3116], ["Se", "4a", 0.089, 0.6954, 0.1442], ["Se", "4a", 0.0949, 0.257, 0.6914], ["Se", "4a", 0.1269, 0.0853, 0.3397], ["Se", "4a", 0.1309, 0.952, 0.6147], ["Se", "4a", 0.1427, 0.5931, 0.4455], ["Se", "4a", 0.1517, 0.7565, 0.7746]], "relaxed_in": "PBE0", "starting_structure": "a measured one from the Crystallography Open Database", "before_relaxation": {"space_group": "Pca2_1", "cell": {"a": 11.776, "b": 6.858, "c": 11.46}, "sites": [["Rb", "4a", 0.1322, 0.19, 0], ["P", "4a", 0.166, 0.7753, 0.3067], ["Se", "4a", 0.0851, 0.679, 0.1334], ["Se", "4a", 0.103, 0.256, 0.6888], ["Se", "4a", 0.126, 0.0779, 0.3351], ["Se", "4a", 0.1291, 0.9362, 0.6114], ["Se", "4a", 0.1344, 0.5654, 0.4426], ["Se", "4a", 0.1461, 0.7378, 0.7781]]}}, "measured": ["Measured at an unlisted temperature: a = 11.776 Å, b = 6.858 Å and c = 11.460 Å (Chung et al., Inorganic Chemistry, 2004; COD 4310931). The relaxed volume is 9.7% larger. In the measured cell, the relaxed fractional coordinates put every atom within 0.22 Å of its measured place."], "notes_on_the_results": {"notes": ["Relaxed RbPSe₆: space group Pca2_1, 32 atoms in the primitive cell, 31.74 Å³ per atom, 3.86 g/cm³", "Neighbours: Rb has 12 Se at 3.56 to 4.10 Å [4 more Se at 4.70 to 4.84 Å]. P has 4 Se at 2.14 to 2.30 Å. Se1 has 1 P at 2.30 Å, 1 Se at 2.33 Å (P–Se–Se 99°) and 2 Rb at 3.90 and 4.01 Å. Se2 has 2 Se at 2.33 and 2.38 Å (103° apart) and 2 Rb at 3.69 and 4.10 Å. Se3 has 1 P at 2.14 Å and 3 Rb (1 at 3.62, 1 at 4.06 and 1 at 4.10 Å). Se4 has 2 Se at 2.35 and 2.38 Å (104° apart) and 2 Rb at 3.56 and 3.65 Å. Se5 has 1 P at 2.15 Å and 2 Rb at 3.69 and 4.07 Å. Se6 has 1 P at 2.26 Å, 1 Se at 2.35 Å (P–Se–Se 101°) and 1 Rb at 4.05 Å. The shortest Rb–P distance is 4.22 Å.", "Formation energy: −0.399 eV per atom, from bcc Rb (space group Im-3m), black P (space group Cmce; measured enthalpies usually start from red P or else from white P, which lies higher) and trigonal Se (space group P3_121).", "Magnetism: no moments.", "r²SCAN had relaxed the crystal to 30.61 Å³ per atom.", "Band gap (PBE0): 3.49 eV, indirect, from Γ to the zone-boundary point k = (0.5, 0, 0). At their nearest, the two edges' k-points lie 0.26 Å⁻¹ apart. The least direct gap is 3.52 eV, at a point near k = (0.39, 0, 0). On this structure r²SCAN's gap is 2.23 eV, and its least direct gap is 2.25 eV. Here k is in the reciprocal axes of the conventional cell. PBE0 is meant for wide gaps. In our tests, those that it put under 5 eV were 0.5 eV too wide on average, though ZnO's and AgCl's were a little too narrow."]}, "run_times": {"this_calculation": ["The learned potential PET-MAD, first guess at the structure, which DFT may not use (32 atoms): 13 s on 4 vCPUs (AMD EPYC).", "r²SCAN single point, 2 runs (32 atoms): 26 s (12 k-points, spin-polarised) and 52 s (54 k-points) on 16 vCPUs.", "r²SCAN single point (32 atoms, 8 k-points): 15 s on 4 vCPUs (AMD EPYC).", "r²SCAN relaxation, 2 runs (32 atoms): 38 s (54 k-points, 2 steps) and 99 s (12 k-points, 12 steps) on 16 vCPUs (AMD EPYC).", "PBE0 relaxation (32 atoms, 8 k-points, 8 steps): 2.2 min on 32 vCPUs (AMD EPYC).", "r²SCAN single point with band energies, 3 runs (32 atoms, 8 k-points): from 17 s (bands at 8 k-points) to 47 s (bands at 47 k-points) on 16 vCPUs (AMD EPYC), summing to 88 s.", "PBE0 single point with band energies (32 atoms, 4 k-points, bands at 2 k-points): 53 s on 32 vCPUs (AMD EPYC).", "Together these used 3.0 vCPU-hours."]}}